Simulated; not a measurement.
{"formula": "MgHg2Cd2Se5", "space_group": "I-4m2", "property": "Seebeck coefficient against doping and temperature", "of": {"carriers": "holes"}, "method": {"name": "Boltzmann equation at a constant relaxation time, on HSE06's bands with spin–orbit coupling, as our own script fitted them to its levels and r²SCAN's", "program": "The DFT code and BoltzTraP2 26.3.1", "known_error": "In our tests on 16 doped crystals with gaps under 1 eV in r²SCAN, it missed 66 measured coefficients by 20 μV/K in the median, and nine in ten by under 70. Our checks add no k-points between the lines that a note describes, so a value can occasionally be off by several times what they show, above all where many bands cross near an edge, as in a supercell."}, "notes": ["Each mass is that of one parabolic band with as many holes and the same conductivity or Seebeck coefficient. Those are of the holes alone, and count the undoped crystal's own among them.", "The values without an axis are for grains of all orientations side by side.", "While one sign of carrier conducts, the coefficient depends on how the relaxation time changes with energy, and not on its length. The second set of values has scattering in proportion to the density of states, which in doped crystals missed measurements by more, nearly always falling short, and sometimes had the wrong sign.", "The highest power factor is sought among the dopings of 10¹⁷ to 10²¹ per cm³ that give the coefficient the carriers' own sign, and leave the Fermi level within 0.5 eV of the gap.", "Doping only moves the Fermi level in the static crystal's bands, which is crude at 10²¹ per cm³. Phonon drag and polarons are left out, and whether the crystal can be so doped or so heated isn't calculated.", "The remaining notes are on the crystal's structure and ground state.", "Without spin–orbit coupling, a narrow gap in r²SCAN+rVV10 of a compound of Sb, Te, Hg or Tl can be too wide as well as too narrow."], "caution": "Some of these results are doubtful; see the notes after them.", "structure": {"cell": {"a": 4.307, "c": 30.334}, "sites": [["Mg", "2a", 0, 0, 0], ["Hg", "4e", 0, 0, 0.1987], ["Cd", "4e", 0, 0, 0.403], ["Se", "2c", 0, 0.5, 0.25], ["Se", "4f", 0, 0.5, 0.0463], ["Se", "4f", 0, 0.5, 0.6473]], "relaxed_in": "r²SCAN+rVV10", "starting_structure": "a calculated one, made by putting other elements into a structure from the Materials Project or the Crystallography Open Database and relaxing it with the learned potential PET-OMat"}, "values": {"net_doping_per_cm3": [1e+18, 1e+19, 1e+20, 1e+21], "seebeck_coefficient_microvolt_per_K": {"300 K": [484, 295, 143, 37], "600 K": [606, 409, 223, 75], "900 K": [548, 466, 274, 109]}, "seebeck_coefficient_with_scattering_by_density_of_states_microvolt_per_K": {"300 K": [378, 192, 83, 23], "600 K": [514, 325, 158, 43], "900 K": [-364, 356, 211, 64]}, "seebeck_coefficient_by_axis_microvolt_per_K": {"a": {"300 K": [488, 300, 147, 36], "600 K": [610, 413, 226, 72], "900 K": [577, 468, 275, 106]}, "c": {"300 K": [447, 254, 87, 77], "600 K": [550, 354, 173, 125], "900 K": [194, 438, 262, 155]}}, "conductivity_over_relaxation_time_1e18_per_ohm_m_s": {"300 K": [0.034, 0.32, 2.7, 24], "600 K": [0.027, 0.27, 2.6, 23], "900 K": [0.028, 0.25, 2.5, 23]}, "conductivity_over_relaxation_time_by_axis_1e18_per_ohm_m_s": {"a": {"300 K": [0.045, 0.44, 3.8, 34], "600 K": [0.038, 0.38, 3.7, 33], "900 K": [0.039, 0.36, 3.5, 32]}, "c": {"300 K": [0.01, 0.098, 0.62, 2.7], "600 K": [0.0056, 0.055, 0.45, 3.2], "900 K": [0.0064, 0.043, 0.39, 3.6]}}, "undoped_seebeck_coefficient_microvolt_per_K": {"600 K": -590, "900 K": -392}, "undoped_seebeck_coefficient_with_scattering_by_density_of_states_microvolt_per_K": {"600 K": -719, "900 K": -471}, "undoped_seebeck_coefficient_by_axis_microvolt_per_K": {"a": {"600 K": -533, "900 K": -348}, "c": {"600 K": -738, "900 K": -509}}, "undoped_conductivity_over_relaxation_time_1e18_per_ohm_m_s": {"600 K": 0.00083, "900 K": 0.025}, "undoped_conductivity_over_relaxation_time_by_axis_1e18_per_ohm_m_s": {"a": {"600 K": 0.00089, "900 K": 0.027}, "c": {"600 K": 0.00069, "900 K": 0.02}}, "undoped_carriers_of_each_sign_per_cm3": {"600 K": 3100000000000000.0, "900 K": 1.1e+17}, "fermi_level_below_the_valence_band_top_eV": {"300 K": [-0.07, -0.01, 0.07, 0.28], "600 K": [-0.22, -0.1, 0.03, 0.27], "900 K": [-0.39, -0.21, -0.02, 0.26]}, "conductivity_mass_in_electron_masses": {"300 K": [0.84, 0.87, 1.0, 1.2], "600 K": [1.0, 1.0, 1.1, 1.2], "900 K": [1.1, 1.1, 1.1, 1.2]}, "seebeck_mass_in_electron_masses": {"300 K": [0.93, 0.98, 1.2, 1.3], "600 K": [1.2, 1.2, 1.3, 1.3], "900 K": [1.3, 1.3, 1.3, 1.3]}, "highest_power_factor_over_relaxation_time_1e10_W_per_m_K2_s": {"300 K": 5.8, "600 K": 16, "900 K": 28}, "doping_at_that_power_factor_per_cm3": {"300 K": 2e+20, "600 K": 3e+20, "900 K": 6e+20}, "seebeck_coefficient_at_that_power_factor_microvolt_per_K": {"300 K": 115, "600 K": 138, "900 K": 142}, "gap_of_these_bands_eV": 0.87}, "ground_state": {"method": "r²SCAN+rVV10", "program": "dft", "energy_above_hull_meV_per_atom": 19, "magnetic_order": "none"}, "notes_on_the_results": {"notes": ["The bands are r²SCAN's, corrected by a fit to HSE06's own levels at 36 k-points. Near the edges the fit misses a point that is left out of it by about 4 meV, on average.", "The bands have a gap of 0.87 eV, against a gap of 0.45 eV in r²SCAN with spin–orbit coupling.", "The sums count the calculated bands' states within 1.2 eV of the band edges, with BoltzTraP2's limit on the Fermi function's argument (fd._FD_XMAX) set to 60. For the second set, our script finds the mean squared velocity at each energy in bins of 0.005 meV, on up to eight randomly shifted k-meshes.", "BoltzTraP2 interpolated the bands from 345 k-points that symmetry leaves distinct, and misses further points near the edges by about 1 meV. The crystal's lattice planes lie up to 15.2 Å apart, so each k-point near a band edge was put on a line of 16 across the zone, at right angles to those planes. As a check, the sums were repeated with lines of half as many, and with a Fourier series that is smoother from one line to the next, each time with other random shifts. That changes the given tables of Seebeck coefficients and conductivities by 2% or less, with a coefficient's size taken as at least 86 μV/K and at most 500.", "The undoped crystal's own electrons and holes change the coefficient by 10 μV/K or more up to 10¹⁸ per cm³ at 900 K, and the second set's often at heavier doping and lower temperature too. Those values hang on the gap, and on giving electrons and holes the same relaxation time.", "The undoped values hang on the gap, and the coefficient above all on the assumption that electrons and holes have the same relaxation time. At 600 K they hold only for a perfect crystal, since a real one's defects can outnumber so few carriers. At 300 K so few carriers cross the gap that they aren't given."]}, "run_times": {"this_property": ["r²SCAN single point, 2 runs (10 atoms): 12 s (49 k-points) and 21 s (144 k-points) on 4 vCPUs (AMD EPYC).", "r²SCAN single point with band energies, 2 runs (10 atoms, 81 k-points): 17 s (bands at 7 k-points) and 35 s (bands at 62 k-points) on 4 vCPUs (AMD EPYC).", "r²SCAN+SOC single point with band energies, 8 runs (10 atoms, 81 k-points): from 26 s (bands at 6 k-points) to 72 s (bands at 78 k-points) on 16 vCPUs, summing to 5.6 min.", "Gaussian-process model of a hybrid's correction to the bands, 3 runs: 2 s each on 4 vCPUs (Intel Xeon), summing to 6 s.", "HSE06+SOC single point with band energies, 4 runs (10 atoms, 25 k-points, light settings): from 2.3 min (bands at 6 k-points) to 3.1 min (bands at 9 k-points) on 32 vCPUs (AMD EPYC), summing to 11 min.", "BoltzTraP2, band interpolation and Boltzmann transport, 3 runs (10 atoms, 12 bands): from 17 s to 21 s (both of those: 345 irreducible k-points) on 4 vCPUs (AMD EPYC), summing to 58 s.", "Together these used 7.5 vCPU-hours."]}}